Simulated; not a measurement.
{"formula": "CdS", "space_group": "P6_3mc", "property": "a dopant's or impurity's charge states, levels and formation energy", "of": {"defect": "La on Cd's site"}, "series": ["Guests on Cd's site in CdS (P6_3mc)", "La on Cd's site in different crystals"], "results": {"r²SCAN+rVV10": {"method": {"name": "r²SCAN+rVV10 supercell at one k-point, searched from several starting structures in PBEsol, corrected for its size, and set against HSE06's band edges, with the energies of the states that are stable or nearly so from a larger supercell of 96 atoms", "program": "VASP 6.6.1 for the supercells and the alignment of the band edges, and our DFT code for the host's permittivities, gap in HSE06 and competing phases, with our own scripts for the search, the relaxations and the size correction", "known_error": "As it's run here, 16 levels of single donors were 0.12 eV from measured ones on average, or 39% of their mean depth. It gave no value for 4 more, which may be the harder ones. The tests of the method as it's run here weren't blind: the calculation, and our rules for which values count, were refined after results on those cases had been seen, though nothing was fitted to them. With earlier builds and no larger supercell, a blind test missed our pass mark on 20 donors, whose depths were 0.15 eV from measured ones on average (75% of the mean depth). Formation energies were checked only for 8 interstitial 3d metals in Si, and were 0.43 eV (16%) from measured ones on average, and mostly too low.", "formation_energies": "They are VASP's, all raised by 0.03 eV, which is our DFT code's difference from it on single points at a charge of +1, each with its own elements. That is because VASP's PAW files here are lighter."}, "values": {"host_band_gap_in_HSE06_eV": 2.23, "stable_charges": [1, 0], "transition_levels": [{"charges": "+1/0", "rests_on": "a hydrogen-like model with r²SCAN's band mass", "above_valence_band_eV": 2.2, "below_conduction_band_eV": 0.03, "kind": "shallow donor"}], "formation_energy_with_fermi_level_at_valence_band_top_eV": {"+1": -0.51, "0": 1.68}, "formation_energy_with_fermi_level_in_mid_gap_eV": 0.6, "growth_for_these_energies": {"favours_the_defect": "most", "chemical_potentials_from_elements_at_0_K_eV": {"La": -3.97, "Cd": 0.0}, "in_equilibrium_with": ["elemental Cd", "solid La₂S₃ from the Materials Project"]}}, "bader_charges": {"method": "Bader's partition of r²SCAN+rVV10's density in our DFT code, on VASP's structures and spins, in units of e. They are usually much smaller than formal charges.", "by_the_cell's_charge": {"+1": {"guest": 1.93, "atom_that_it_replaces": 0.94, "nearest_neighbours": [{"element": "S", "count": 4, "mean_charge": -1.04, "in_the_perfect_crystal": -0.94}]}}}, "second_code": {"method": "Our DFT code repeated the stable states in r²SCAN+rVV10 as single points on VASP's structures and spins, with its own PAW files and its own energies of the elements. It then searched each for a lower electronic state, with the spin free and the atoms held. The structures, the band edges, any change in a larger supercell and any hydrogen-like estimate are taken from the first calculation, so those aren't checked.", "formation_energy_from_the_elements_in_mid_gap": {"VASP_eV": -3.4, "dft_eV": -3.37, "difference_as_percent": 0.9}, "search_by_charge": {"+1": "It found no state more than 0.05 eV lower."}}}, "HSE06": {"method": {"name": "HSE06 supercell at one k-point, with the atoms relaxed from where r²SCAN+rVV10 left them after a search in PBEsol, and corrected for its size, with r²SCAN+rVV10's changes of energy in a larger supercell of 96 atoms", "program": "Our DFT code, after the semilocal runs in VASP 6.6.1, with our own scripts for the search, the relaxations and the size correction", "known_error": "As it's run here, 19 levels of single donors were 0.10 eV from measured ones on average, or 32% of their mean depth. It gave no value for 1 more, which may be the harder ones. The tests of the method as it's run here weren't blind: the calculation, and our rules for which values count, were refined after results on those cases had been seen, though nothing was fitted to them. With an earlier build of VASP, no larger supercell and the atoms held, a blind test missed our pass mark on 20 donors, whose depths were 0.13 eV from measured ones on average (59% of the mean depth)."}, "values": {"host_band_gap_eV": 2.23, "stable_charges": [1, 0], "transition_levels": [{"charges": "+1/0", "rests_on": "a hydrogen-like model with r²SCAN's band mass", "above_valence_band_eV": 2.2, "below_conduction_band_eV": 0.03, "kind": "shallow donor"}]}}, "DD-RSH-CAM": {"method": {"name": "DD-RSH-CAM supercell at one k-point, with the atoms relaxed from where r²SCAN+rVV10 left them after a search in PBEsol, and corrected for its size, with r²SCAN+rVV10's changes of energy in a larger supercell of 96 atoms", "program": "Our DFT code, after the semilocal runs in VASP 6.6.1, with our own scripts for the search, the relaxations and the size correction", "known_error": "As it's run here, 20 levels of single donors were 0.15 eV from measured ones on average, or 50% of their mean depth, and mostly too deep. The tests of the method as it's run here weren't blind: the calculation, and our rules for which values count, were refined after results on those cases had been seen, though nothing was fitted to them. With an earlier build of VASP, no larger supercell and the atoms held, a blind test missed our pass mark on 17 donors, whose depths were 0.19 eV from measured ones on average (79% of the mean depth)."}, "values": {"host_band_gap_eV": 2.81, "stable_charges": [1, 0], "transition_levels": [{"charges": "+1/0", "rests_on": "a hydrogen-like model with r²SCAN's band mass", "above_valence_band_eV": 2.78, "below_conduction_band_eV": 0.03, "kind": "shallow donor"}]}}}, "agreement": "The functionals r²SCAN+rVV10, HSE06 and DD-RSH-CAM agree that this defect can turn positive (a donor level), and that it is stable at a charge of +1 and 0. A level counts here however deep it is, and needn't dope the crystal. The one level that can be compared is (+1/0): r²SCAN+rVV10, HSE06 and DD-RSH-CAM make it shallow by the same hydrogen-like model, and differ by under 1% of the gap. These results aren't independent: the hybrids start from r²SCAN+rVV10's structures and spins, or from each other's, and try no other charge, and r²SCAN+rVV10 takes HSE06's band edges.", "formation_energy_from_the_elements_in_mid_gap": {"about": "The guest comes from its element at 0 K, and any atom that it replaces returns to its own, so no compound limits their chemical potentials. The Fermi level is in the middle of HSE06's gap, and each method has its own lowest charge there. The elements have r²SCAN's structures and magnetic orders in each method, but for weak moments and moves worth under 0.05 eV, and any change that r²SCAN found in a larger supercell is added in each. Unless it's noted otherwise, the r²SCAN and rev-vdW-DF2 values are VASP's, shifted by our DFT code's difference from it on single points in r²SCAN. The HSE06 value comes from the same code and supercells as its levels, with no dispersion forces. The rev-vdW-DF2 value comes from single points in VASP on r²SCAN's structures and spins, at each charge within 0.5 eV of the lowest in r²SCAN. HSE06's and rev-vdW-DF2's formation energies haven't been checked against measurements. HSE06's value rests on elemental La, and a hybrid is poorly suited to a metal with partly filled d bands.", "r²SCAN+rVV10": {"program": "VASP, shifted towards our DFT code", "charge": 1, "energy_eV": -3.37}, "HSE06": {"program": "our DFT code", "charge": 1, "energy_eV": -3.28, "by_charge_with_fermi_level_at_valence_band_top_eV": {"+1": -4.4}}, "rev-vdW-DF2": {"program": "VASP, shifted towards our DFT code", "charge": 1, "energy_eV": -3.05}, "agreement": {"on_the_sign": "they agree", "spread_eV": 0.32, "spread_as_percent_of_the_mean_size": 10}}, "explaining_quantities": {"about": "These are for the first supercell, and the charges that came out stable, except those whose energy is only an estimate. Each functional relaxes from the last one's structure, and stops once it's predicted to gain under 8 meV more (16 in r²SCAN, after its first step), so distances may be a few hundredths of an Å off its own minimum, or still the last one's. One k-point can split bonds that should be equal, by as much as 6% for a soft centre in a narrow gap, and so a splitting of that size doesn't show a real distortion. A guest's move off its site may be false too. Orbitals are Kohn–Sham ones at the supercell's one k-point, which misses the band edges, and count from that functional's own valence-band top with no correction for the cell's charge, so they aren't transition levels. The nearest atoms needn't all be bonded.", "host_band_edges_on_r²SCAN+rVV10's_structure_with_the_mean_potentials_aligned": {"r²SCAN+rVV10": {"valence_band_top_eV": 0.0, "conduction_band_bottom_eV": 1.6}, "HSE06": {"valence_band_top_eV": -0.38, "conduction_band_bottom_eV": 1.85}}, "host_static_permittivity_in_r²SCAN_principal_values": [8.5, 8.5, 9.1], "r²SCAN+rVV10": {"moments_and_shares": "within VASP's atomic spheres", "nearest_atoms_of_the_replaced_atom_Å": {"S": [2.53, 2.53, 2.53, 2.54]}, "by_charge": {"+1": {"no_atom_moved_in_this_functional": true, "nearest_atoms_Å": {"S": [2.73, 2.73, 2.73, 2.84, 3.34]}, "guest_off_its_site_Å": 0.54, "largest_move_of_a_host_atom_Å": 0.35, "the_cell's_moment_μB": 0, "highest_filled_orbital": {"eV": -0.23, "percent_on_the_guest": 1}, "lowest_empty_orbital": {"eV": 2.47, "percent_on_the_guest": 4}}}}, "HSE06": {"moments_and_shares": "Hirshfeld's and Voronoi's, in our DFT code", "nearest_atoms_of_the_replaced_atom_Å": {"S": [2.53, 2.53, 2.53, 2.54]}, "by_charge": {"+1": {"no_atom_moved_in_this_functional": true, "nearest_atoms_Å": {"S": [2.73, 2.73, 2.73, 2.84, 3.34]}, "guest_off_its_site_Å": 0.54, "largest_move_of_a_host_atom_Å": 0.35, "the_cell's_moment_μB": 0, "highest_filled_orbital": {"eV": -0.25, "percent_on_the_guest": 0}, "lowest_empty_orbital": {"eV": 3.11, "percent_on_the_guest": 2}}}}, "DD-RSH-CAM": {"moments_and_shares": "Hirshfeld's and Voronoi's, in our DFT code", "nearest_atoms_of_the_replaced_atom_Å": {"S": [2.53, 2.53, 2.53, 2.54]}, "by_charge": {"+1": {"nearest_atoms_Å": {"S": [2.72, 2.72, 2.72, 2.81, 3.36]}, "guest_off_its_site_Å": 0.49, "largest_move_of_a_host_atom_Å": 0.35, "the_cell's_moment_μB": 0, "highest_filled_orbital": {"eV": -0.26, "percent_on_the_guest": 0}, "lowest_empty_orbital": {"eV": 3.74, "percent_on_the_guest": 2}}}}}, "structure": {"host": {"relaxed_in": "r²SCAN+rVV10", "relaxed_by": "our DFT code", "cell": {"a": 4.144, "c": 6.736}, "sites": [["Cd", "2b", "1/3", "2/3", 0], ["S", "2b", "1/3", "2/3", 0.3768]], "starting_structure": "a measured one from the Crystallography Open Database"}, "defect_in_r²SCAN+rVV10": {"supercell_vectors_Å": [[8.287, 0.0, -6.736], [-4.144, 7.177, -6.736], [4.144, 7.177, 6.736]], "the_16_nearest_atoms_from_the_guest_by_charge_Å": {"+1": [["S", 0.01, 2.71, -0.33], ["S", 2.35, -1.34, -0.33], ["S", -2.35, -1.36, -0.34], ["S", 0.03, 0.01, 2.84], ["S", 0.02, 0.01, -3.34], ["Cd", -2.18, -1.25, -2.88], ["Cd", 2.23, -1.26, -2.88], ["Cd", 0.03, 2.56, -2.88], ["Cd", -4.26, 0.04, 0.56], ["Cd", 2.11, -3.71, 0.56], ["Cd", 2.17, 3.68, 0.56], ["Cd", -2.13, -3.73, 0.57], ["Cd", -2.15, 3.72, 0.57], ["Cd", 4.31, 0.01, 0.57], ["Cd", -2.0, -1.17, 3.83], ["Cd", 2.07, -1.15, 3.83]]}}}, "notes": {"on all the methods": ["Charges from +1 to −1 were calculated, in a supercell of 48 atoms whose images lie 10.7 Å apart. There, at one mean-value k-point, away from Γ, VASP relaxed 17 defect structures with PBEsol, and then, with r²SCAN+rVV10, the best at each charge that the defect held. A relaxation stops, often at its first step in the second functional, once it is predicted to gain under 4 meV more in the first or 8 meV in the second (16 after its first step), and that gain is counted. One that runs out of steps may have up to 50 meV left. The size correction (after Kumagai and Oba) uses a static permittivity of 8.5 to 9.1 by axis. Of the structures in PBEsol, 4 began from random distortions, at a charge of +1. Where PBEsol left other forms near the best there, the lowest few were relaxed in r²SCAN+rVV10 too. Last, one in PBEsol began from the best structure of a nearby charge. That stage found no clearly lower state that is counted. Since the first supercell's size can decide between close structures, three more of them, at a charge of +1, were relaxed in r²SCAN+rVV10 in a larger one too. No clearly lower state came of that.", "Only the nearest neighbours are listed, so longer bonds may be left out.", "Every value leaves out spin–orbit coupling, which in r²SCAN+rVV10 hardly changes the host's gap.", "The host was relaxed with its symmetry kept. On a coarser k-mesh that both codes took, VASP's gap with the supercell's PAW files differs from our DFT code's in HSE06 by −0.007 eV (−0.3%), and in DD-RSH-CAM by +0.011 eV (+0.4%).", "DD-RSH-CAM's share of exact exchange comes from the electronic permittivity in r²SCAN, and wasn't made self-consistent. Fitted to the screening in the random-phase approximation on r²SCAN's bands, its inverse range is 1.25 Å⁻¹.", "The search can still miss a lower structure. In 91 settled defects of a random sample, twelve further random starting structures at each charge that they held lowered the least energy at some Fermi level by over 0.1 eV in 11, in r²SCAN's first supercell. The median of those falls was 0.4 eV (17% of the gap), and the largest 1.9 eV. Counting unstable charges too, 27 of 424 states fell by over 0.1 eV. This record's values include no such further random structures.", "To scale any error here, 0.1 eV is 4.5% of this crystal's gap in HSE06. The tests and other runs of ours that the methods' notes cite mostly used earlier builds of the programs."], "on r²SCAN+rVV10": ["Aligned by the mean electrostatic potential, HSE06's valence-band top lies 0.38 eV below r²SCAN+rVV10's, and its conduction-band bottom 0.26 eV above r²SCAN+rVV10's, whose gap is 1.60 eV with the supercell's settings. Unless it is said below, a deep level stays put while those edges move, so its depth changes by that edge's shift.", "With r²SCAN+rVV10, VASP also relaxed the states that are stable or nearly so in a larger supercell, of 96 atoms whose images lie 13.5 Å apart, and corrected them likewise. That changed their energies by +0.06 eV at +1. The results include those changes, while the structures are the first cell's. Any other charge takes the change of the nearest one that was repeated. Counting from the valence-band top, the first cell alone gave (+1/0) shallow, about 0.03 eV from the conduction-band bottom by a hydrogen-like model.", "The level (+1/0) is shallow: no deeper state of its electron was found by a search that began in PBEsol, and a hydrogen-like model with a calculated band mass of 0.17 free-electron masses binds it by roughly 0.03 eV.", "At a charge of +1, it has 4 S at 2.73 to 2.84 Å, where Cd had 4 S at 2.53 Å, and lies 0.5 Å off the site.", "Where La has a partly filled d or f shell, its levels are less sure, since r²SCAN misplaces such a shell. At a charge of −1 the extra electrons spread widely from each of the search's usual starting structures that settled in PBEsol, whose conduction band lies too low. So four distorted starting structures were relaxed again at a k-point where that band lies 0.78 eV higher. The lowest structure that kept those electrons localised was relaxed in r²SCAN+rVV10 at the usual k-point, and kept them there too.", "With the Fermi level at the valence-band top, the formation energy is 5.18 eV at a charge of −1. By these runs that charge is never stable, and in a larger cell the defect may not keep it.", "With the Fermi level less than 0.51 eV above the valence-band top its energy is below zero, so it would form until it had pushed the Fermi level back.", "The chemical potentials rest on energies at 0 K in r²SCAN+rVV10, by our DFT code, of the elements, the host and any competing phases, each relaxed within its symmetry and searched for lower magnetic states in small cells. Those phases were picked from lists of known and predicted crystals by earlier calculations and learned potentials' estimates, so one may have been missed. Unmeasured cells that seem to be only the host with a little of the guest weren't counted."], "on HSE06": ["Our DFT code then relaxed the perfect cell and three of the defect's structures in HSE06, on the same lattice but without dispersion forces. The perfect cell's atoms hardly moved. The valence-band top and the gap of 2.23 eV are HSE06's by our DFT code for the crystal's own cell, whose atoms were relaxed likewise, but on a k-mesh and with its symmetry kept. That hardly changed the gap.", "At each structure's end our DFT code searched for a lower electronic state, with the net spin free. The atoms were held in that search, so it can miss a state that is lower only once they have moved. For the states that count it found none more than 0.03 eV lower.", "With r²SCAN+rVV10, VASP also relaxed the states that are stable or nearly so in a larger supercell, of 96 atoms whose images lie 13.5 Å apart, and corrected them likewise. That changed their energies by +0.06 eV at +1. HSE06 wasn't run in that cell, and its energies at those charges are given the same changes. Any other charge takes the change of the nearest one that was repeated.", "As the Fermi level rises through the gap, the defect's charge goes from +1 to 0. (+1/0) is shallow: no deeper state of its electron was found, and a hydrogen-like model with a calculated band mass of 0.17 free-electron masses binds it by roughly 0.03 eV. No negative state was found to be stable in the gap.", "Counting from the valence-band top, the study from r²SCAN+rVV10's energies, in the same gap, has (+1/0) shallow, about 0.03 eV from the conduction-band bottom by a hydrogen-like model.", "At a charge of +1, it has 4 S at 2.73 to 2.84 Å, where Cd had 4 S at 2.53 Å, and lies 0.5 Å off the site.", "In HSE06 some of the charge is in a band at a charge of 0, so that state is left out.", "The defect's own relaxation in HSE06 gained 0.00 eV at +1 and 0.03 eV at −1.", "Where La has a partly filled d or f shell, its levels are less sure, since its starting structures and spins come from semilocal functionals, and a hybrid too can misplace such a shell. At a charge of −1 the extra electrons spread widely from each of the search's usual starting structures that settled in PBEsol, whose conduction band lies too low. So four distorted starting structures were relaxed again at a k-point where that band lies 0.78 eV higher. The lowest structure that kept those electrons localised was relaxed in r²SCAN+rVV10 at the usual k-point, and kept them there too.", "These further numbers aren't settled. A state at a charge of 0 isn't counted, since some of the charge is in a band. If it is counted, then by HSE06's own states, at +1, 0 and −1, (+1/0) lies 0.63 eV inside the conduction band. The energy of so spread an electron depends on the cell. At its one k-point, the perfect crystal's lowest empty level lies 0.93 eV above the conduction-band bottom, and the electron gains up to 0.11 eV by exchange with itself.", "A shallow level's depth isn't the hybrid's own, since the model takes the mass and permittivity that the study in r²SCAN used."], "on DD-RSH-CAM": ["Our DFT code then relaxed the perfect cell and three of the defect's structures in DD-RSH-CAM, on the same lattice but without dispersion forces. The perfect cell's atoms hardly moved. The valence-band top and the gap of 2.81 eV are DD-RSH-CAM's by our DFT code for the crystal's own cell, whose atoms were relaxed likewise, but on a k-mesh and with its symmetry kept. That hardly changed the gap. DD-RSH-CAM's share of exact exchange falls from 100% at short range to 18% at long range, which is the inverse of the crystal's electronic permittivity, and is half way between at 0.4 Å.", "At each structure's end our DFT code searched for a lower electronic state, with the net spin free. The atoms were held in that search, so it can miss a state that is lower only once they have moved. For the states that count it found none more than 0.03 eV lower.", "With r²SCAN+rVV10, VASP also relaxed the states that are stable or nearly so in a larger supercell, of 96 atoms whose images lie 13.5 Å apart, and corrected them likewise. That changed their energies by +0.06 eV at +1. DD-RSH-CAM wasn't run in that cell, and its energies at those charges are given the same changes. Any other charge takes the change of the nearest one that was repeated.", "As the Fermi level rises through the gap, the defect's charge goes from +1 to 0. (+1/0) is shallow: no deeper state of its electron was found, and a hydrogen-like model with a calculated band mass of 0.17 free-electron masses binds it by roughly 0.03 eV. No negative state was found to be stable in the gap.", "Counting from the valence-band top, the study from r²SCAN+rVV10's energies, in HSE06's gap of 2.2 eV, has (+1/0) shallow, about 0.03 eV from the conduction-band bottom by a hydrogen-like model.", "At a charge of +1, it has 4 S at 2.72 to 2.81 Å, where Cd had 4 S at 2.53 Å, and lies 0.5 Å off the site.", "In DD-RSH-CAM some of the charge is in a band at a charge of 0, so that state is left out.", "The defect's own relaxation in DD-RSH-CAM gained 0.01 eV at +1 and 0.03 eV at −1.", "Where La has a partly filled d or f shell, its levels are less sure, since its starting structures and spins come from semilocal functionals, and a hybrid too can misplace such a shell. At a charge of −1 the extra electrons spread widely from each of the search's usual starting structures that settled in PBEsol, whose conduction band lies too low. So four distorted starting structures were relaxed again at a k-point where that band lies 0.78 eV higher. The lowest structure that kept those electrons localised was relaxed in r²SCAN+rVV10 at the usual k-point, and kept them there too.", "These further numbers aren't settled. A state at a charge of 0 isn't counted, since some of the charge is in a band. If it is counted, then by DD-RSH-CAM's own states, at +1, 0 and −1, (+1/0) lies 0.47 eV inside the conduction band. The energy of so spread an electron depends on the cell. At its one k-point, the perfect crystal's lowest empty level lies 0.98 eV above the conduction-band bottom, and the electron gains up to 0.31 eV by exchange with itself.", "A shallow level's depth isn't the hybrid's own, since the model takes the mass and permittivity that the study in r²SCAN used."]}, "run_times": ["HSE06 single point, with a search for lower states, in our DFT code (48 atoms): 164 s on 8 vCPUs (AMD EPYC).", "HSE06 relaxation, with a search for lower states, in our DFT code, 4 runs (48 atoms): 53 to 525 s each on 8 vCPUs (AMD EPYC, Intel Xeon).", "HSE06 band edges of the host in our DFT code (4 atoms): 5 s on 16 vCPUs (AMD EPYC).", "HSE06 relaxation of the host's own cell in our DFT code (4 atoms): 7 s on 8 vCPUs (AMD EPYC).", "DD-RSH-CAM single point, with a search for lower states, in our DFT code (48 atoms): 169 s on 8 vCPUs (AMD EPYC).", "DD-RSH-CAM relaxation, with a search for lower states, in our DFT code, 4 runs (48 atoms): 79 to 315 s each on 8 vCPUs (AMD EPYC).", "DD-RSH-CAM band edges of the host in our DFT code (4 atoms): 6 s on 16 vCPUs (AMD EPYC).", "DD-RSH-CAM relaxation of the host's own cell in our DFT code (4 atoms): 24 s on 8 vCPUs (Intel Xeon).", "HSE06 single point of a reference in our DFT code, 2 runs (2 to 4 atoms): 17 to 62 s each on 8 vCPUs (AMD EPYC).", "r²SCAN+rVV10 single point, with a search for lower states, in our DFT code, 2 runs (48 atoms): 30 to 46 s each on 8 vCPUs (AMD EPYC).", "r²SCAN+rVV10 single point of a reference in our DFT code, 2 runs (2 to 4 atoms): 4 to 5 s each on 8 vCPUs (AMD EPYC)."]}